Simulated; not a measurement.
{"material": "amorphous SiO₂/largely crystalline HfO₂ with an oxide layer of 75% Ga and 25% Sm", "family": "dipole layers between amorphous silica and largely crystalline hafnia", "design": {"dopant": "Ga", "codopant": "Sm", "share": 25}, "added_cations_1e14_per_cm2": {"Ga": 5.44, "Sm": 1.81}, "method": "Learned potentials made this structure. NEP89 quenched the two films, and PET-MAD relaxed them, and then, with every mass set to 25 u, melted the middle of the stack at 5000 K, held it at 3200 K for 4.5 ps, cooled it to 1400 K in 9 ps and then to 100 K, and relaxed it. r²SCAN in our DFT code at 500 eV (PAW, Γ point, dipole correction) then relaxed it for up to 12 steps, towards 0.12 eV/Å. Atoms tagged 0 stayed where the potentials put them, and those tagged 2 moved as one body. The undoped stacks' and crystalline oxides' values were calculated beforehand in our DFT code, with the same PAW files. A threshold shift is the vacuum step of a blank, which is the same stack with a layer of HfO₂, less this stack's. The learned potential is poor for open 4f shells, so it melted Y in place of Sm, and only the DFT relaxation tells the two apart. There Sm is trivalent, with its 4f electrons held in the core, so their levels are left out of the gap.", "check_against_measurements": "This method missed its check: for six elements, differences between mean shifts were 0.32 V off, where 0.25 was allowed and predicting no change gives 0.44. That supports a large change's direction, and not its size. The other quantities are unchecked. No measured shift was compared for Ga. No measured shift was compared for Sm.", "limits": "There is no silicon channel, gate metal or fixed charge, and the layer was put at the interface by hand. The potentials have no explicit long-range electrostatics. PET-MAD's energies favour large dipoles more than r²SCAN's do, so it probably exaggerates differences between layers. The slab's free faces can set its gap. The melt's height is fixed by an assumed volume for each oxide, which the added thickness mostly repeats.", "note": "This is one small glass. Its step scatters from glass to glass by 0.6 to 1.2 V, depending on the layer, so only the mean of many is a prediction. A state's shares are as our DFT code divides it among the atoms, and another division would give other shares.", "caution": "Some of these results are doubtful; see the notes after them.", "zero_of_the_shifts": "The blank only adds HfO₂ to HfO₂, which should shift nothing, yet its vacuum step lies 0.26 ± 0.05 V from that of the stack with no layer, for an unknown cause. So the zero of these shifts is unsure by about that much, and those from the blank were mostly more negative than the measured ones. This layer's mean shift is negative from the blank and positive from the stack with no layer, so the calculation doesn't show which way it moves a threshold.", "threshold_shift_of_all_cells_V": {"mean": -0.118, "standard_error": 0.086, "cells": 127, "mean_from_the_stack_with_no_layer": 0.145}, "r2SCAN": {"vacuum_step_hafnia_less_silica_eV": -1.283, "slab_gap_eV": 4.138, "highest_filled_state_shares": {"O": 0.95, "Si": 0.0, "Hf": 0.05, "Sm": 0.0, "Ga": 0.0}, "lowest_empty_state_shares": {"O": 0.54, "Si": 0.02, "Hf": 0.34, "Sm": 0.01, "Ga": 0.09}, "threshold_shift_V": -0.012, "largest_force_left_eV_per_angstrom": 0.115, "dopants": {"Ga": {"effective_coordination_number": 3.87, "oxygen_bond_angstrom": 1.842, "share_of_its_oxygens_on_Si": 0.48, "share_of_its_oxygens_on_Hf": 0.52}, "Sm": {"effective_coordination_number": 4.3, "oxygen_bond_angstrom": 2.305, "share_of_its_oxygens_on_Si": 0.6, "share_of_its_oxygens_on_Hf": 0.6}}, "Si_O_Si_bridges": 39, "oxygens_on_one_Si": 18, "O_O_bonds": 0}, "structure_from_the_learned_potentials": {"cell_angstrom": [10.5, 10.5, 29.0], "elements": "O O Si O O O O Si O O O Si O O O Si O Si Si O O O O O O O Si O Si Si O O O Si O O Si O Si O Si O O O O Si O O Si O Si O O O O Si O O Si O O Si Si O O Si Si O Si Si O O O O Hf O O O O O O O O O Hf Hf O Hf Hf O O Hf O Hf O O O Hf O Hf Hf O O O O O O Hf Hf O O O Hf Hf O O Hf O Hf O O Hf O O O Hf O O O O Hf Hf O Hf O O O Hf O O O O Hf Hf Sm O Ga O Ga Sm O O Ga O O O Ga O Ga O O O O Ga", "tags": "10001001100001100100101100100110101011111001100111110011100001001111001122121112221222121112211211212121222122111212121122221221111222112111212111111111111111111111", "positions_angstrom": [[6.465, 9.238, 10.081], [10.329, 9.98, 5.679], [3.38, 1.358, 6.382], [6.757, 5.049, 8.576], [0.699, 9.513, 10.218], [6.169, 8.656, 5.878], [4.841, 9.188, 8.061], [2.091, 6.463, 16.222], [8.167, 5.365, 12.093], [3.032, 5.545, 5.454], [8.821, 7.913, 5.755], [7.364, 7.682, 6.422], [7.902, 3.769, 6.607], [8.423, 7.591, 10.655], [2.712, 2.352, 10.415], [0.332, 0.782, 6.497], [10.494, 8.426, 7.787], [4.008, 2.12, 9.418], [10.331, 9.633, 8.876], [9.469, 2.91, 8.603], [10.193, 3.488, 11.547], [4.723, 3.605, 9.203], [5.779, 5.288, 11.012], [4.895, 0.813, 9.898], [10.488, 4.592, 6.899], [1.016, 7.548, 5.488], [0.621, 4.731, 10.971], [3.54, 8.05, 6.116], [9.413, 3.357, 7.042], [7.171, 0.847, 14.013], [4.647, 4.27, 17.825], [0.295, 0.471, 8.1], [2.043, 4.525, 11.726], [10.304, 8.426, 6.157], [2.513, 0.196, 11.95], [1.853, 0.997, 6.061], [1.01, 10.128, 11.721], [9.221, 7.267, 13.387], [5.326, 2.793, 13.331], [9.822, 4.095, 14.597], [2.736, 3.079, 11.871], [9.912, 2.078, 6.175], [6.963, 6.157, 6.118], [7.075, 3.044, 10.381], [0.888, 4.725, 9.393], [3.625, 4.202, 6.22], [1.872, 6.428, 7.619], [7.161, 9.75, 14.132], [7.754, 8.514, 9.484], [3.984, 8.847, 10.549], [6.123, 4.2, 9.811], [0.004, 0.89, 11.928], [3.558, 1.579, 7.989], [3.666, 2.724, 5.53], [6.406, 6.602, 13.423], [4.97, 9.686, 9.61], [5.931, 1.334, 13.042], [4.324, 0.111, 5.915], [2.386, 6.914, 6.135], [5.187, 4.408, 6.587], [7.48, 7.823, 8.021], [9.086, 6.694, 11.86], [4.714, 9.126, 6.46], [2.556, 3.998, 7.443], [0.983, 8.866, 12.73], [2.846, 2.215, 14.836], [6.568, 5.359, 12.408], [4.299, 3.188, 12.171], [6.7, 4.818, 6.964], [1.29, 4.928, 7.855], [0.023, 6.172, 11.359], [8.767, 9.825, 9.296], [6.401, 5.708, 23.482], [1.151, 8.462, 21.722], [0.791, 0.935, 19.422], [1.143, 5.734, 21.53], [3.646, 6.174, 16.019], [4.34, 1.723, 17.558], [8.971, 3.978, 17.369], [4.655, 8.464, 21.71], [4.654, 0.488, 21.525], [6.401, 0.458, 23.478], [4.428, 2.656, 14.702], [2.899, 5.709, 23.476], [9.904, 9.582, 22.019], [8.149, 1.745, 23.114], [2.836, 1.636, 19.5], [8.15, 6.994, 23.112], [2.928, 3.099, 18.113], [9.872, 9.971, 19.905], [2.88, 4.363, 19.792], [4.651, 1.746, 23.108], [4.65, 3.212, 21.719], [4.49, 0.344, 19.179], [6.516, 4.536, 19.894], [9.901, 8.146, 23.546], [0.007, 9.217, 15.476], [10.098, 8.364, 17.444], [6.399, 8.149, 23.534], [4.749, 5.515, 19.441], [4.651, 6.998, 23.103], [10.063, 4.549, 19.899], [6.399, 2.899, 23.543], [6.295, 9.856, 19.888], [1.147, 3.209, 21.719], [9.898, 5.704, 23.482], [8.157, 8.458, 21.721], [0.186, 3.598, 16.437], [9.896, 4.328, 22.012], [9.898, 2.897, 23.539], [8.285, 9.096, 18.038], [9.406, 1.893, 19.46], [8.36, 3.688, 19.236], [2.897, 4.33, 22.012], [6.381, 0.23, 17.557], [2.904, 8.148, 23.533], [1.145, 5.771, 19.432], [9.904, 0.456, 23.491], [10.183, 2.416, 13.429], [2.81, 9.693, 19.828], [2.898, 2.898, 23.539], [2.904, 9.581, 22.008], [8.156, 0.483, 21.534], [4.652, 5.734, 21.526], [3.037, 6.769, 19.341], [1.149, 1.745, 23.111], [2.905, 0.457, 23.476], [0.778, 10.327, 17.714], [4.346, 9.243, 17.898], [9.289, 6.912, 16.428], [6.103, 2.491, 16.936], [6.401, 4.33, 22.013], [8.147, 3.205, 21.719], [1.148, 6.996, 23.11], [0.075, 1.772, 15.359], [7.033, 2.214, 18.709], [8.148, 5.733, 21.53], [8.049, 0.3, 19.291], [4.334, 8.734, 13.706], [6.558, 4.558, 16.142], [1.146, 0.487, 21.53], [1.83, 7.878, 17.045], [6.407, 9.581, 22.008], [6.315, 8.734, 17.551], [8.905, 2.007, 10.343], [5.684, 6.82, 18.244], [0.985, 0.206, 15.906], [0.944, 2.594, 18.068], [5.334, 5.857, 16.567], [8.241, 5.683, 15.093], [8.452, 1.548, 13.264], [2.048, 2.542, 13.344], [2.84, 8.374, 18.53], [2.309, 3.232, 15.977], [6.267, 7.612, 15.859], [1.387, 5.268, 17.279], [0.295, 7.964, 14.139], [2.61, 0.678, 15.223], [6.013, 8.304, 14.122], [0.207, 7.383, 19.059], [1.265, 6.568, 14.85], [6.373, 4.026, 13.356], [7.0, 1.702, 15.387], [3.631, 9.334, 12.241]]}, "structure_after_r2SCAN": {"cell_angstrom": [10.5, 10.5, 29.0], "elements": "O O Si O O O O Si O O O Si O O O Si O Si Si O O O O O O O Si O Si Si O O O Si O O Si O Si O Si O O O O Si O O Si O Si O O O O Si O O Si O O Si Si O O Si Si O Si Si O O O O Hf O O O O O O O O O Hf Hf O Hf Hf O O Hf O Hf O O O Hf O Hf Hf O O O O O O Hf Hf O O O Hf Hf O O Hf O Hf O O Hf O O O Hf O O O O Hf Hf O Hf O O O Hf O O O O Hf Hf Sm O Ga O Ga Sm O O Ga O O O Ga O Ga O O O O Ga", "tags": "10001001100001100100101100100110101011111001100111110011100001001111001122121112221222121112211211212121222122111212121122221221111222112111212111111111111111111111", "positions_angstrom": [[6.452, 9.273, 10.072], [10.329, 9.98, 5.679], [3.38, 1.358, 6.382], [6.757, 5.049, 8.576], [0.687, 9.488, 10.212], [6.169, 8.656, 5.878], [4.841, 9.188, 8.061], [2.032, 6.578, 16.019], [8.174, 5.427, 12.052], [3.032, 5.545, 5.454], [8.821, 7.913, 5.755], [7.364, 7.682, 6.422], [7.902, 3.769, 6.607], [8.413, 7.609, 10.57], [2.686, 2.424, 10.352], [0.332, 0.782, 6.497], [10.494, 8.426, 7.787], [4.004, 2.126, 9.409], [10.331, 9.633, 8.876], [9.469, 2.91, 8.603], [10.241, 3.503, 11.478], [4.723, 3.605, 9.203], [5.767, 5.366, 10.945], [4.868, 0.809, 9.901], [10.488, 4.592, 6.899], [1.016, 7.548, 5.488], [0.628, 4.775, 10.933], [3.54, 8.05, 6.116], [9.413, 3.357, 7.042], [7.171, 0.927, 13.815], [4.491, 4.455, 17.595], [0.295, 0.471, 8.1], [2.07, 4.636, 11.658], [10.304, 8.426, 6.157], [2.59, 0.274, 11.782], [1.853, 0.997, 6.061], [1.104, 10.173, 11.651], [9.231, 7.45, 13.226], [5.342, 2.873, 13.205], [9.84, 4.173, 14.382], [2.745, 3.183, 11.778], [9.912, 2.078, 6.175], [6.963, 6.157, 6.118], [7.022, 3.079, 10.421], [0.869, 4.729, 9.367], [3.625, 4.202, 6.22], [1.872, 6.428, 7.619], [7.179, 9.832, 13.925], [7.727, 8.553, 9.45], [3.962, 8.795, 10.528], [6.102, 4.226, 9.801], [0.033, 0.833, 11.964], [3.558, 1.579, 7.989], [3.666, 2.724, 5.53], [6.396, 6.703, 13.3], [4.932, 9.677, 9.618], [5.91, 1.413, 12.876], [4.324, 0.111, 5.915], [2.386, 6.914, 6.135], [5.187, 4.408, 6.587], [7.48, 7.823, 8.021], [9.085, 6.749, 11.772], [4.714, 9.126, 6.46], [2.556, 3.998, 7.443], [1.291, 8.882, 12.659], [2.852, 2.299, 14.689], [6.566, 5.441, 12.328], [4.303, 3.305, 12.079], [6.7, 4.818, 6.964], [1.29, 4.928, 7.855], [0.019, 6.213, 11.296], [8.758, 9.851, 9.267], [6.282, 5.879, 23.21], [1.032, 8.633, 21.45], [0.691, 1.111, 19.182], [1.024, 5.905, 21.259], [3.59, 6.349, 15.795], [4.208, 1.89, 17.343], [8.932, 4.229, 17.072], [4.536, 8.635, 21.438], [4.535, 0.66, 21.253], [6.283, 0.629, 23.206], [4.456, 2.709, 14.599], [2.78, 5.88, 23.204], [9.785, 9.753, 21.748], [8.031, 1.916, 22.843], [2.73, 1.799, 19.29], [8.031, 7.165, 22.84], [2.827, 3.267, 17.918], [9.751, 10.152, 19.613], [2.754, 4.538, 19.571], [4.532, 1.918, 22.837], [4.531, 3.384, 21.448], [4.375, 0.493, 18.915], [6.401, 4.688, 19.622], [9.782, 8.318, 23.275], [-0.036, 9.354, 15.242], [10.01, 8.583, 17.265], [6.28, 8.32, 23.262], [4.632, 5.682, 19.197], [4.532, 7.17, 22.832], [9.948, 4.741, 19.626], [6.28, 3.07, 23.272], [6.194, 9.989, 19.614], [1.028, 3.381, 21.447], [9.779, 5.876, 23.21], [8.038, 8.63, 21.45], [0.162, 3.735, 16.209], [9.778, 4.5, 21.74], [9.779, 3.068, 23.268], [8.182, 9.372, 17.719], [9.302, 2.094, 19.2], [8.256, 3.899, 18.931], [2.779, 4.501, 21.74], [6.178, 0.408, 17.342], [2.786, 8.32, 23.261], [1.041, 5.951, 19.182], [9.786, 0.628, 23.219], [10.179, 2.461, 13.297], [2.695, 9.852, 19.576], [2.78, 3.069, 23.267], [2.785, 9.752, 21.736], [8.038, 0.654, 21.262], [4.533, 5.905, 21.255], [2.931, 6.94, 19.088], [1.03, 1.916, 22.839], [2.787, 0.628, 23.204], [0.763, 10.464, 17.497], [4.226, 9.379, 17.651], [9.269, 7.096, 16.293], [5.972, 2.586, 16.649], [6.282, 4.501, 21.742], [8.029, 3.377, 21.448], [1.029, 7.167, 22.839], [0.054, 1.857, 15.215], [6.975, 2.407, 18.383], [8.03, 5.904, 21.258], [7.931, 0.516, 19.025], [4.315, 8.812, 13.669], [6.437, 4.646, 16.009], [1.028, 0.658, 21.258], [1.734, 8.007, 16.79], [6.289, 9.753, 21.737], [6.211, 8.892, 17.37], [8.821, 1.895, 10.324], [5.606, 6.989, 18.057], [0.984, 0.297, 15.697], [0.846, 2.747, 17.851], [5.257, 6.01, 16.372], [8.209, 5.754, 14.993], [8.421, 1.639, 13.031], [2.065, 2.611, 13.215], [2.707, 8.541, 18.275], [2.279, 3.35, 15.77], [6.242, 7.714, 15.711], [1.36, 5.38, 17.071], [0.321, 8.051, 13.982], [2.615, 0.763, 15.05], [6.012, 8.403, 13.976], [0.145, 7.597, 18.858], [1.189, 6.594, 14.657], [6.376, 4.111, 13.277], [7.025, 1.789, 15.186], [3.474, 9.248, 12.214]]}, "notes_on_the_results": {"known_limit": "Where our DFT code holds a lanthanide's 4f shell in the core, it uses pslibrary's PAW files with an added f projector. That projector was set by agreement with VASP, so a repeat in VASP isn't wholly independent. "}, "run_times": ["melt and quench of 2 cells with the learned potential PET-MAD, 64 runs (164 atoms): 2,119 to 5,181 s each on 4 vCPUs (AMD EPYC, Intel Xeon).", "r²SCAN relaxation in our DFT code, 128 runs (164 atoms): 123 to 855 s each on 16 vCPUs (AMD EPYC, Intel Xeon).", "HSE06 single point in our DFT code, 4 runs (164 atoms): 440 to 937 s each on 16 vCPUs (AMD EPYC, Intel Xeon)."]}